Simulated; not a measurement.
{"formula": "La2Rh3Ga2", "space_group": "Cmcm", "property": "Bader charges", "method": {"name": "r²SCAN, with Bader's analysis of the density", "program": "our DFT code", "known_error": "In our tests on over 100 crystals, our DFT code's and VASP's mean charges of an element differed by 0.01 e in the median, and by about 0.3 e at most, in perchlorates, where our DFT code's match a calculation with all the electrons."}, "notes": ["Sites are numbered by element in the order of the structure's list, and are given only where an element's atoms differ by 0.05 e or more.", "A Bader charge is not an oxidation state: in a salt it's usually smaller, and in an alloy it also counts how the atoms share the space.", "Our own script averages the atoms' charges, and gives any maximum of the density on a bond between two like atoms of a non-metal or metalloid to those atoms.", "Electrons between the atoms, as in an electride, count as an atom's unless the density has a maximum there."], "values": {"mean_charges_e": {"La": 1.47, "Rh": -1.06, "Ga": 0.11}, "charges_of_unlike_sites_e": {"La1": 1.52, "La2": 1.42, "Rh1": -1.12, "Rh2": -1.03}, "mean_basin_volumes_Å3": {"La": 21.1, "Rh": 22.5, "Ga": 15.7}}, "structure": {"cell": {"a": 4.252, "b": 18.218, "c": 7.294}, "sites": [["La", "4c", 0, 0.0677, 0.25], ["La", "4c", 0, 0.8518, 0.25], ["Rh", "4c", 0, 0.2251, 0.25], ["Rh", "8f", 0, 0.4361, 0.0678], ["Ga", "8f", 0, 0.3057, 0.5573]], "relaxed_in": "r²SCAN", "starting_structure": "a calculated one from the Alexandria database"}, "ground_state": {"method": "r²SCAN", "program": "our DFT code", "energy_above_hull_meV_per_atom": 84, "magnetic_order": "none"}, "run_times": {"this_property": ["Our DFT code, r²SCAN single point with Bader charges (14 atoms, 360 k-points): 17 s on 16 vCPUs (AMD EPYC)."]}}